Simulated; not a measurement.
{"subject": "Diffusion of one Ti adatom on Nb(100)", "series": ["Adatoms on Nb(100), in which the adatom changes", "Ti adatoms on metals' bcc (100) faces, in which the substrate's metal changes"], "substrate": "The cell has Nb₉₆ and one adatom, in 13.17 × 13.17 Å at 90°, and is 23.7 Å high. It was cut from the bcc crystal (a = 3.294 Å in r²SCAN+rVV10), and its lowest 32 atoms are held. The clean slab was relaxed in each semilocal method, also from one random shake, which found nothing lower by over 0.02 eV. No other reconstruction was tried, whatever the real face does.", "method": {"r²SCAN+rVV10": "Plane-wave PAW in the DFT code, with a cutoff of 450 eV (the middle of a smooth one), 3 × 3 k-points centred on Γ, Gaussian smearing of 0.15 eV extrapolated to zero, and a dipole correction. Spin is collinear, with a free moment. Each site and saddle is converged to 0.03 eV/Å on DFT's own forces, and each saddle's DFT curvature along its path is negative or nearly zero, unless a doubt says otherwise. Forces had an SCF tolerance of 1e-6 eV an atom, which is looser than the default. Each energy had the default, and the program's search for lower electronic states.", "PBEsol": "Converged in the same way at its own lattice constant (-0.7%), with a cutoff of 420 eV. Its points began at r²SCAN+rVV10's, and it had no search of its own for other sites or paths.", "RPBE": "Converged in the same way at its own lattice constant (+1.1%), with a cutoff of 420 eV. Its points began at r²SCAN+rVV10's, and it had no search of its own for other sites or paths.", "search": "The learned potential PET-MAD-S v1.6.0 and then PET-OMAD-S v1.0.0, corrected to this case's 18 r²SCAN+rVV10 points, proposed the structures. From 5 unlike places it found 2 sites and traced 2 paths between sites, and 3 exchanges with one surface atom, of which DFT followed the lowest if it came within about 0.6 eV of the hops. Every energy here is DFT's, but which sites a saddle joins, and the stability of each point in other directions, rest on that corrected potential. An exchange that DFT didn't follow can still end far below the adatom's lowest site.", "left_out": "The energies have no zero-point or thermal part, and no spin–orbit coupling. The cell is neutral, and the surface has no defects but those named."}, "known_errors": ["Against 87 measured barriers on flat faces, mostly of metals, r²SCAN+rVV10's median error is 26% (0.08 eV), more often too high than too low, which misses our mark of 20%. Between cases that share an adatom or a substrate and differ by over 0.1 eV, it has the right order in 169 of 186 pairs, with a mean error of 47% of the mean difference. The measurements have errors too, and those of different laboratories sometimes differ severalfold. On the 67 that all three have, the median errors are 25% in r²SCAN+rVV10, 26% in PBEsol and 19% in RPBE.", "Against 26 measured adsorption energies of metal atoms, nearly all on metals, r²SCAN+rVV10's median error is 26% (0.53 eV; always guessing the measured median gives 15%), and it binds too strongly in 21. That misses our mark of 10%.", "A harder search from other starts, begun on another potential, was made for 24 random cases of this sort. It changed none of 31 barriers by over 0.03 eV, and 2 more had a value in only one of the searches. Rearranged structures are only met by chance, and it met one over 0.1 eV below the usual search's lowest in 1 of those cases. In one its lowest site was 1.6 eV (20%) higher.", "In 15 random cases on flat metals, two more layers with a finer k-mesh and more vacuum changed barriers by a mean of 0.01 eV (2% of their mean size) and at most 0.03 eV, and adsorption energies by a mean of 0.04 eV (1% or less of their mean size) and at most 0.14 eV. In 1 case the larger cell gave no barrier. In one more the two cells' lowest sites were unlike structures, 2.8 eV apart.", "In 11 random cases on flat metals, a wider cell changed barriers by a mean of 0.01 eV (3% of their mean size) and at most 0.07 eV, and adsorption energies by a mean of 0.04 eV (1% of their mean size) and at most 0.11 eV. In one more the two cells' lowest sites were unlike structures, 1.1 eV apart."], "meanings": "An adsorption energy is from the clean slab and the free atom, and is negative where the atom binds. A barrier for hopping is the highest saddle on the lowest route that was found from the adatom's lowest site to a copy of it, less that site's energy. A structure counts as rearranged, and not as a site, if an atom of the slab has left its place, or if the adatom lies over 2 Å below where it would touch the slab from above (by covalent radii).", "doubts": ["Some of these results are doubtful; see the notes after them."], "energies_eV": {"barrier for hopping, in the easiest direction": {"r²SCAN+rVV10": 0.533, "PBEsol": 0.536, "RPBE": 0.514}, "adsorption energy": {"r²SCAN+rVV10": -4.577, "PBEsol": -5.637, "RPBE": -4.512}}, "agreement_between_methods": ["The barrier for hopping spans 0.022 eV among these 3 methods, or 4% of their mean size.", "The adsorption energy spans 1.125 eV among these 3 methods, or 23% of their mean size.", "They agree on the sign of each energy that more than one of them gives."], "rates_per_second": {"about": "At 25, 100, 250 and 400 °C, for crossing one copy of that saddle from the site that its barrier counts from, by transition-state theory with no tunnelling or recrossing. Every method takes r²SCAN+rVV10's prefactors, which treat the adatom alone, on a held slab, as a quantum harmonic oscillator. The prefactors haven't been checked against measurements, and an error of 0.1 eV in a barrier changes a rate 49-fold at 25 °C and 5.6-fold at 400 °C.", "hopping, in the easiest direction": {"prefactor": "4.8e12, 4.8e12, 4.7e12, 4.7e12 (from vibrations of 4.5, 4.5 and 5.9 THz at the site, and 4.9 and 5.2 THz across the saddle)", "r²SCAN+rVV10": "4.7e3, 3.0e5, 3.5e7, 4.8e8", "PBEsol": "4.2e3, 2.8e5, 3.2e7, 4.6e8", "RPBE": "9.9e3, 5.5e5, 5.3e7, 6.7e8", "fastest_over_slowest": "2.4, 2, 1.6, 1.5"}}, "routes_in_r²SCAN+rVV10": {"barrier for hopping, in the easiest direction": "Routes of this height span the whole plane. On the corrected potential one of them has 2 moves, of 1.7 and 1.7 Å, and advances by (-3.3, 0.0) Å."}, "sites_and_saddles_in_r²SCAN+rVV10": {"lowest site": {"place": "a fourfold hollow", "nearest_neighbours_A": "4 Nb at 2.67, 1 Nb at 3.12", "height_over_the_clean_slab's_outermost_atom_A": 1.63, "most_displaced_atom_of_the_slab": "Nb, by 0.18 Å", "adatom's_Bader_charge_e": 0.26, "adatom's_Hirshfeld_moment_muB": 1.23, "cell's_moment_muB": 2.51, "change_in_the_work_function_eV": -0.03, "atoms_around_the_adatom_A": "Ti 0.00 0.00 0.00; Nb -1.57 1.57 -1.49; Nb 1.57 1.57 -1.49; Nb 1.57 -1.57 -1.49; Nb -1.57 -1.57 -1.49; Nb 0.00 0.00 -3.12"}, "saddle of the hop": {"energy_over_the_lowest_site_eV": 0.533, "place": "0.7 Å from a fourfold hollow", "nearest_neighbours_A": "2 Nb at 2.54, 2 Nb at 2.85, 1 Nb at 2.89", "height_over_the_clean_slab's_outermost_atom_A": 1.33, "most_displaced_atom_of_the_slab": "Nb, by 0.46 Å", "adatom's_Bader_charge_e": 0.4, "adatom's_Hirshfeld_moment_muB": 0.8, "cell's_moment_muB": 0.95, "change_in_the_work_function_eV": 0.05, "adatom's_rough_share_of_the_motion_along_the_path": 0.76, "atoms_around_the_adatom_A": "Ti 0.00 0.00 0.00; Nb -2.08 0.87 -1.18; Nb 2.07 0.87 -1.18; Nb -1.53 -2.10 -1.19; Nb 1.53 -2.10 -1.19; Nb 0.00 -0.62 -2.82; Nb 0.00 2.51 -2.63"}, "other site 1": {"energy_over_the_lowest_site_eV": 0.235, "place": "a bridge", "nearest_neighbours_A": "2 Nb at 2.32", "height_over_the_clean_slab's_outermost_atom_A": 1.16, "most_displaced_atom_of_the_slab": "Nb, by 0.54 Å", "adatom's_Bader_charge_e": 0.43, "adatom's_Hirshfeld_moment_muB": 0.0, "change_in_the_work_function_eV": 0.11, "atoms_around_the_adatom_A": "Ti 0.00 0.00 0.00; Nb -2.13 0.00 -0.92; Nb 2.13 0.00 -0.93; Nb 0.00 -1.56 -2.54; Nb 0.00 1.56 -2.54; Nb 1.61 -3.09 -1.11; Nb -1.61 -3.09 -1.11; Nb -1.61 3.10 -1.11; Nb 1.61 3.10 -1.11"}}, "clean_surface": {"work_function_eV": {"r²SCAN+rVV10": 3.64, "PBEsol": 3.66, "RPBE": 3.39}, "top_layer's_d_band_centre_from_the_Fermi_level_eV": {"r²SCAN+rVV10": {"Nb": 0.66}}}, "free_atom": {"moment_muB": {"r²SCAN+rVV10": 4.0, "PBEsol": 4.0, "RPBE": 3.7}, "note": "Each is that method's lowest state, while the real atom has 2 unpaired electrons (by ASE's table)."}, "notes_on_the_results": {"doubts": ["For the saddle of the hop, the program warned in r²SCAN+rVV10 that it couldn't confirm the electronic state as the lowest.", "The methods give the adatom unlike spins at its lowest site, with 1.2 μB in r²SCAN+rVV10, 0.0 μB in PBEsol and 0.6 μB in RPBE."]}, "run_times": ["r²SCAN+rVV10 relaxation of a bulk metal in the DFT code (1 atoms): 10 s on 8 vCPUs (AMD EPYC).", "r²SCAN+rVV10 relaxation of a clean slab (96 atoms): 1,505 s on 16 vCPUs (AMD EPYC).", "search for sites and paths on the learned potential PET-MAD-S v1.6.0 (97 atoms): 182 s on 8 vCPUs (Intel Xeon).", "r²SCAN+rVV10 single points that steer the search in the DFT code, 5 runs (97 atoms): 19 to 39 s each on one H100.", "search for sites and paths on the learned potential PET-OMAD-S v1.0.0, corrected to the DFT points so far, 2 runs (97 atoms): 233 to 273 s each on 8 vCPUs (AMD EPYC, Intel Xeon).", "r²SCAN+rVV10 points that settle a minimum, and its search for lower states, in the DFT code, 2 runs (97 atoms): 104 to 129 s each on one H100.", "r²SCAN+rVV10 points that settle a saddle, and its search for lower states, in the DFT code (97 atoms): 139 s on one H100.", "r²SCAN+rVV10 single point of a clean slab, with the search for lower states, in the DFT code (96 atoms): 2,869 s on 16 vCPUs (Intel Xeon).", "r²SCAN+rVV10 states of a free atom in the DFT code (1 atoms): 146 s on 8 vCPUs (AMD EPYC).", "r²SCAN+rVV10 single points for the adatom's vibrations in the DFT code, 2 runs (97 atoms): 62 to 72 s each on one H100.", "PBEsol relaxation of a bulk metal in the DFT code (1 atoms): 8 s on 8 vCPUs (AMD EPYC).", "PBEsol relaxation of a clean slab, 2 runs (96 atoms): 76 to 498 s each on 16 vCPUs (Intel Xeon).", "PBEsol single point of a clean slab, with the search for lower states, in the DFT code (96 atoms): 527 s on 16 vCPUs (Intel Xeon).", "PBEsol states of a free atom in the DFT code (1 atoms): 24 s on 8 vCPUs (AMD EPYC).", "PBEsol points that settle a minimum, and its search for lower states, in the DFT code, 2 runs (97 atoms): 42 to 50 s each on one H100.", "PBEsol points that settle a saddle, and its search for lower states, in the DFT code (97 atoms): 69 s on one H100.", "RPBE relaxation of a bulk metal in the DFT code (1 atoms): 8 s on 8 vCPUs (AMD EPYC).", "RPBE relaxation of a clean slab, 2 runs (96 atoms): 34 to 669 s each on 16 vCPUs (AMD EPYC).", "RPBE single point of a clean slab, with the search for lower states, in the DFT code (96 atoms): 440 s on 16 vCPUs (AMD EPYC).", "RPBE states of a free atom in the DFT code (1 atoms): 65 s on 8 vCPUs (AMD EPYC).", "RPBE points that settle a minimum, and its search for lower states, in the DFT code, 2 runs (97 atoms): 32 to 45 s each on one H100.", "RPBE points that settle a saddle, and its search for lower states, in the DFT code (97 atoms): 93 s on one H100."]}